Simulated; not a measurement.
{"series": "Responses to fields and strains: Fluorite oxides with 1 Mg on cation sites and 1 anion vacancy, in a cell of 32 formula units, as a (111) film at 0% strain", "what_changes": "the host", "about": "These values are gathered from the members' own records, and the series may have further members that aren't given here. A pair of members is compared in the methods that have both. The methods disagree on it if two put it in opposite orders, each by more than any stated margin, and it's otherwise too close to tell if one is within that margin. Signs are counted likewise. A percentage is null where the mean size is within the margin. Agreement between methods doesn't show that they're right.", "quantities": [{"quantity": "the polar phase's static permittivity normal to the film", "methods_and_checks": ["DFT, for one domain at 0 K, from structures that the learned potential PET-MAD proposed. Each functional has its own relaxations. Against measurements, the static permittivity of stress-free cells in r²SCAN+rVV10 had errors of −31 to +145% (8 values) in HfO2 and its alloys and −11 to +27% (6 values) in ZrO2 and its alloys."], "members": [{"member": "Hf0.5Zr0.5O2", "r²SCAN+rVV10": 23.2, "r²SCAN": 23.9, "PBEsol": 24.5, "LDA": 23.2}, {"member": "HfO2", "r²SCAN+rVV10": 21.0, "r²SCAN": 21.7, "PBEsol": 22.4, "LDA": 21.2}, {"member": "ZrO2", "r²SCAN+rVV10": 25.4, "r²SCAN": 26.1, "PBEsol": 26.7, "LDA": 25.1}], "agreement": {"margin": 0.3, "all methods": {"on_each_member's_sign": {"agree": 3, "disagree": 0}, "on_each_pair's_order": {"agree": 3, "disagree": 0}}, "r²SCAN against r²SCAN+rVV10": {"on_each_member's_sign": {"agree": 3, "disagree": 0}, "on_each_pair's_order": {"agree": 3, "disagree": 0}, "mean_difference": 0.7, "mean_absolute_difference_as_percent_of_the_mean_size": 3.0, "mean_absolute_difference_in_changes_between_members_as_percent_of_their_mean_size": 0.0}, "PBEsol against r²SCAN+rVV10": {"on_each_member's_sign": {"agree": 3, "disagree": 0}, "on_each_pair's_order": {"agree": 3, "disagree": 0}, "mean_difference": 1.33, "mean_absolute_difference_as_percent_of_the_mean_size": 5.7, "mean_absolute_difference_in_changes_between_members_as_percent_of_their_mean_size": 2.3}, "LDA against r²SCAN+rVV10": {"on_each_member's_sign": {"agree": 3, "disagree": 0}, "on_each_pair's_order": {"agree": 3, "disagree": 0}, "mean_difference": -0.0333, "mean_absolute_difference_as_percent_of_the_mean_size": 0.7, "mean_absolute_difference_in_changes_between_members_as_percent_of_their_mean_size": 11.4}}}, {"quantity": "the polar phase's e33, in C/m²", "methods_and_checks": ["DFT, for one domain at 0 K, from structures that the learned potential PET-MAD proposed. Each functional has its own relaxations. Signs are for an axis along the polarisation, as counted from the fluorite structure. This quantity wasn't checked against measurements in HfO2 or ZrO2."], "members": [{"member": "Hf0.5Zr0.5O2", "r²SCAN+rVV10": -1.36, "r²SCAN": -1.23, "PBEsol": -1.29, "LDA": -1.46}, {"member": "HfO2", "r²SCAN+rVV10": -1.27, "r²SCAN": -1.17, "PBEsol": -1.22, "LDA": -1.34}, {"member": "ZrO2", "r²SCAN+rVV10": -1.5, "r²SCAN": -1.34, "PBEsol": -1.41, "LDA": -1.63}], "agreement": {"margin": 0.015, "all methods": {"on_each_member's_sign": {"agree": 3, "disagree": 0}, "on_each_pair's_order": {"agree": 3, "disagree": 0}}, "r²SCAN against r²SCAN+rVV10": {"on_each_member's_sign": {"agree": 3, "disagree": 0}, "on_each_pair's_order": {"agree": 3, "disagree": 0}, "mean_difference": 0.13, "mean_absolute_difference_as_percent_of_the_mean_size": 9.4, "mean_absolute_difference_in_changes_between_members_as_percent_of_their_mean_size": 26.1}, "PBEsol against r²SCAN+rVV10": {"on_each_member's_sign": {"agree": 3, "disagree": 0}, "on_each_pair's_order": {"agree": 3, "disagree": 0}, "mean_difference": 0.07, "mean_absolute_difference_as_percent_of_the_mean_size": 5.1, "mean_absolute_difference_in_changes_between_members_as_percent_of_their_mean_size": 17.4}, "LDA against r²SCAN+rVV10": {"on_each_member's_sign": {"agree": 3, "disagree": 0}, "on_each_pair's_order": {"agree": 3, "disagree": 0}, "mean_difference": -0.1, "mean_absolute_difference_as_percent_of_the_mean_size": 7.3, "mean_absolute_difference_in_changes_between_members_as_percent_of_their_mean_size": 26.1}}}, {"quantity": "the polar phase's d33 with its plane clamped, in pm/V", "methods_and_checks": ["DFT, for one domain at 0 K, from structures that the learned potential PET-MAD proposed. Each functional has its own relaxations. Signs are for an axis along the polarisation, as counted from the fluorite structure. This quantity wasn't checked against measurements in HfO2 or ZrO2."], "members": [{"member": "Hf0.5Zr0.5O2", "r²SCAN+rVV10": -1.82, "r²SCAN": -2.18, "PBEsol": -1.75, "LDA": -1.31}, {"member": "HfO2", "r²SCAN+rVV10": -1.56, "r²SCAN": -1.89, "PBEsol": -1.55, "LDA": -1.18}, {"member": "ZrO2", "r²SCAN+rVV10": -2.02, "r²SCAN": -2.38, "PBEsol": -1.88, "LDA": -1.41}], "agreement": {"margin": 0.05, "all methods": {"on_each_member's_sign": {"agree": 3, "disagree": 0}, "on_each_pair's_order": {"agree": 3, "disagree": 0}}, "r²SCAN against r²SCAN+rVV10": {"on_each_member's_sign": {"agree": 3, "disagree": 0}, "on_each_pair's_order": {"agree": 3, "disagree": 0}, "mean_difference": -0.35, "mean_absolute_difference_as_percent_of_the_mean_size": 19.4, "mean_absolute_difference_in_changes_between_members_as_percent_of_their_mean_size": 6.5}, "PBEsol against r²SCAN+rVV10": {"on_each_member's_sign": {"agree": 3, "disagree": 0}, "on_each_pair's_order": {"agree": 3, "disagree": 0}, "mean_difference": 0.0733, "mean_absolute_difference_as_percent_of_the_mean_size": 4.1, "mean_absolute_difference_in_changes_between_members_as_percent_of_their_mean_size": 28.3}, "LDA against r²SCAN+rVV10": {"on_each_member's_sign": {"agree": 3, "disagree": 0}, "on_each_pair's_order": {"agree": 3, "disagree": 0}, "mean_difference": 0.5, "mean_absolute_difference_as_percent_of_the_mean_size": 27.8, "mean_absolute_difference_in_changes_between_members_as_percent_of_their_mean_size": 50.0}}}, {"quantity": "the tetragonal phase's static permittivity normal to the film, with its fourfold axis at about 55° to the film's normal", "methods_and_checks": ["DFT, for one domain at 0 K, from structures that the learned potential PET-MAD proposed. Each functional has its own relaxations. Against measurements, the static permittivity of stress-free cells in r²SCAN+rVV10 had errors of −31 to +145% (8 values) in HfO2 and its alloys and −11 to +27% (6 values) in ZrO2 and its alloys."], "members": [{"member": "Hf0.5Zr0.5O2", "r²SCAN+rVV10": 61.3, "r²SCAN": 77.2, "PBEsol": 64.4, "LDA": 44.9}, {"member": "HfO2", "note": "In every method the tetragonal cell has distorted with the cell's own period, and only 41% of the Hf and Zr that could have eight bonds keep them. That can halve its permittivity.", "r²SCAN+rVV10": 31.1, "r²SCAN": 33.6, "PBEsol": 33.7, "LDA": 31.1}, {"member": "ZrO2", "r²SCAN+rVV10": 45.5, "r²SCAN": 51.6, "PBEsol": 47.7, "LDA": 38.2}], "agreement": {"margin": 0.4, "all methods": {"on_each_member's_sign": {"agree": 3, "disagree": 0}, "on_each_pair's_order": {"agree": 3, "disagree": 0}}, "r²SCAN against r²SCAN+rVV10": {"on_each_member's_sign": {"agree": 3, "disagree": 0}, "on_each_pair's_order": {"agree": 3, "disagree": 0}, "mean_difference": 8.17, "mean_absolute_difference_as_percent_of_the_mean_size": 17.8, "mean_absolute_difference_in_changes_between_members_as_percent_of_their_mean_size": 44.4}, "PBEsol against r²SCAN+rVV10": {"on_each_member's_sign": {"agree": 3, "disagree": 0}, "on_each_pair's_order": {"agree": 3, "disagree": 0}, "mean_difference": 2.63, "mean_absolute_difference_as_percent_of_the_mean_size": 5.7, "mean_absolute_difference_in_changes_between_members_as_percent_of_their_mean_size": 3.0}, "LDA against r²SCAN+rVV10": {"on_each_member's_sign": {"agree": 3, "disagree": 0}, "on_each_pair's_order": {"agree": 3, "disagree": 0}, "mean_difference": -7.9, "mean_absolute_difference_as_percent_of_the_mean_size": 17.2, "mean_absolute_difference_in_changes_between_members_as_percent_of_their_mean_size": 54.3}}}, {"quantity": "the monoclinic phase's static permittivity normal to the film, with its long axis (when stress-free) at about 55° to the film's normal, its twofold axis at about 55° to the film's normal and the normal within its acute angle", "methods_and_checks": ["DFT, for one domain at 0 K, from structures that the learned potential PET-MAD proposed. Each functional has its own relaxations. Against measurements, the static permittivity of stress-free cells in r²SCAN+rVV10 had errors of −31 to +145% (8 values) in HfO2 and its alloys and −11 to +27% (6 values) in ZrO2 and its alloys."], "members": [{"member": "Hf0.5Zr0.5O2", "note": "In every method the monoclinic cell lies 30 to 36% of the way from the pure phase to the tetragonal phase, so its permittivity can be far from an undistorted one's.", "r²SCAN+rVV10": 22.6, "r²SCAN": 22.0, "PBEsol": 22.3, "LDA": 23.0}, {"member": "HfO2", "note": "In r²SCAN+rVV10, PBEsol and LDA the monoclinic cell lies 26 to 29% of the way from the pure phase to the tetragonal phase, so its permittivity can be far from an undistorted one's.", "r²SCAN+rVV10": 20.3, "r²SCAN": 20.5, "PBEsol": 20.8, "LDA": 19.9}, {"member": "ZrO2", "note": "In every method the monoclinic cell lies 34 to 41% of the way from the pure phase to the tetragonal phase, so its permittivity can be far from an undistorted one's.", "r²SCAN+rVV10": 24.9, "r²SCAN": 23.7, "PBEsol": 24.1}], "agreement": {"margin": 0.2, "all methods": {"on_each_member's_sign": {"agree": 3, "disagree": 0}, "on_each_pair's_order": {"agree": 3, "disagree": 0}}, "r²SCAN against r²SCAN+rVV10": {"on_each_member's_sign": {"agree": 3, "disagree": 0}, "on_each_pair's_order": {"agree": 3, "disagree": 0}, "mean_difference": -0.533, "mean_absolute_difference_as_percent_of_the_mean_size": 2.9, "mean_absolute_difference_in_changes_between_members_as_percent_of_their_mean_size": 30.4}, "PBEsol against r²SCAN+rVV10": {"on_each_member's_sign": {"agree": 3, "disagree": 0}, "on_each_pair's_order": {"agree": 3, "disagree": 0}, "mean_difference": -0.2, "mean_absolute_difference_as_percent_of_the_mean_size": 2.4, "mean_absolute_difference_in_changes_between_members_as_percent_of_their_mean_size": 28.3}, "LDA against r²SCAN+rVV10": {"on_each_member's_sign": {"agree": 2, "disagree": 0}, "on_each_pair's_order": {"agree": 1, "disagree": 0}, "mean_difference": 0.0, "mean_absolute_difference_as_percent_of_the_mean_size": 1.9, "mean_absolute_difference_in_changes_between_members_as_percent_of_their_mean_size": 34.8}}}]}